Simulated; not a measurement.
{"formula": "Ba2SrTaO6", "space_group": "P2_1/c", "property": "plasma frequency and Fermi velocity", "method": {"name": "r²SCAN", "program": "The DFT code and BoltzTraP2 26.3.1", "known_error": "In our tests on 28 metals, its plasma frequencies missed the measured ones by 13% in the median and were mostly too high, most of all in the magnets Fe and FeSn, at 1.7 and 2.6 times the measured."}, "notes": ["BoltzTraP2 interpolated the bands from 468 irreducible k-points. The sums over the Fermi surface are at 300 K, without spin–orbit coupling. The plasma frequency is Drude's, unscreened. All electrons are taken to have one mean free path λ, which isn't calculated. Correlations that make electrons heavier are left out.", "These are the figures of the magnetic order that is given, and can change much with that order.", "The remaining notes are on the crystal's structure and ground state.", "r²SCAN can give a metal moments that are too large, or that the real one lacks, and can choose the wrong order."], "caution": "The crystal's structure or ground state is in some doubt; see the notes after the results.", "structure": {"cell": {"a": 6.133, "b": 6.183, "c": 10.583, "beta": 125.06}, "sites": [["Ba", "4e", 0.2586, 0.031, 0.7492], ["Sr", "2a", 0, 0, 0], ["Ta", "2d", 0.5, 0, 0.5], ["O", "4e", 0.1999, 0.0236, 0.2777], ["O", "4e", 0.2851, 0.6949, 0.0382], ["O", "4e", 0.355, 0.2462, 0.0459]], "relaxed_in": "r²SCAN", "starting_structure": "a calculated one from the Alexandria database"}, "values": {"plasma_frequency_eV": 0.55, "rms_fermi_velocity_1e5_m_per_s": 0.75, "resistivity_times_mean_free_path_1e-16_ohm_m2": 128, "lowest_plasma_frequency_eV": 0.5, "highest_plasma_frequency_eV": 0.63, "resistivity_times_mean_free_path_along_best_axis_1e-16_ohm_m2": 103, "resistivity_times_mean_free_path_along_worst_axis_1e-16_ohm_m2": 155, "spin_polarisation_of_current_percent": -100}, "ground_state": {"method": "r²SCAN", "program": "dft", "energy_above_hull_meV_per_atom": 77, "magnetic_order": "ferromagnetic", "kind_of_order_is_decided_in_this_method": false}, "notes_on_the_results": {"notes": ["The plasma frequency is 0.63 eV along b, 0.53 at 3° from the normal to the ab plane and 0.50 at 3° from a, with a root mean square of 0.55.", "The resistivity times λ is 103 × 10⁻¹⁶ Ω m² along b, 137 at 10° from the normal to the ab plane and 155 at 10° from a, with a harmonic mean of 128.", "The mean plasma frequency is 0.00 eV for the majority spin and 0.55 eV for the minority spin, which add in squares. In these sums the two spins have 0.00 and 0.34 states per eV and atom. With one relaxation time, the current's spin polarisation is 100%, in favour of the minority spin.", "The remaining notes are on the crystal's structure and ground state.", "The magnetic order is undecided, since the lowest states are too close to rank with confidence.", "The crystal's carriers and moments are those of holes in its anions' p bands. A functional without exact exchange spreads such holes too far, and so can a hybrid on the same symmetric structure. A real crystal would probably trap them, on single anions or in bonds between two, and not be a magnetic metal."]}, "run_times": {"this_property": ["r²SCAN single point with band energies, 5 runs (20 atoms, 280 k-points, spin-polarised): from 36 s (bands at 185 k-points) to 86 s (bands at 320 k-points) on 16 vCPUs (AMD EPYC), summing to 4.8 min.", "BoltzTraP2, band interpolation and Boltzmann transport, 3 runs (20 atoms, 19 bands): from 4 s (74 irreducible k-points) to 6 s (468 irreducible k-points) on 4 vCPUs (AMD EPYC), summing to 14 s.", "Together these used 77 vCPU-minutes."]}}